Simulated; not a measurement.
{"formula": "La8CoNiPt2", "space_group": "P2/m", "property": "Bader charges", "method": {"name": "r²SCAN, with Bader's analysis of the density", "program": "our DFT code", "known_error": "In our tests on over 100 crystals, our DFT code's and VASP's mean charges of an element differed by 0.01 e in the median, and by about 0.3 e at most, in perchlorates, where our DFT code's match a calculation with all the electrons."}, "notes": ["Sites are numbered by element in the order of the structure's list, and are given only where an element's atoms differ by 0.05 e or more.", "A Bader charge is not an oxidation state: in a salt it's usually smaller, and in an alloy it also counts how the atoms share the space.", "Our own script averages the atoms' charges, and gives any maximum of the density on a bond between two like atoms of a non-metal or metalloid to those atoms.", "Electrons between the atoms, as in an electride, count as an atom's unless the density has a maximum there.", "The values leave out spin–orbit coupling.", "The remaining notes are on the crystal's structure and ground state.", "r²SCAN puts the magnetic metals Cr, Fe and Co too low in energy beside many of their compounds, so one that has been made can seem unstable, most of all where that element is among its competing phases."], "caution": "The crystal's structure or ground state is in some doubt; see the notes after the results.", "values": {"mean_charges_e": {"La": 1.03, "Co": -1.9, "Ni": -1.88, "Pt": -2.23}, "charges_of_unlike_sites_e": {"La1": 1.07, "La2": 1.09, "La3": 0.98}, "mean_basin_volumes_Å3": {"La": 30.0, "Co": 29.8, "Ni": 32.0, "Pt": 39.2}}, "structure": {"cell": {"a": 6.256, "b": 8.778, "c": 6.919, "beta": 89.07}, "sites": [["La", "2m", 0.3791, 0, 0.7488], ["La", "2n", 0.3846, 0.5, 0.7504], ["La", "4o", 0.1144, 0.242, 0.2261], ["Co", "1a", 0, 0, 0], ["Ni", "1b", 0, 0.5, 0], ["Pt", "2l", 0.5, 0.2509, 0.5]], "relaxed_in": "r²SCAN", "starting_structure": "a calculated one from the Alexandria database"}, "ground_state": {"method": "r²SCAN", "program": "our DFT code", "energy_above_hull_meV_per_atom": 99, "magnetic_order": "ferromagnetic", "kind_of_order_is_decided_in_this_method": false}, "notes_on_the_results": {"notes": ["The remaining notes are on the crystal's structure and ground state.", "The magnetic order is undecided, since a rougher run with opposed spins, which are slight within the atomic spheres, ended near or below parallel spins and wasn't followed up. DFT often gives a metal weak moments that the real one lacks, so this one's may not be real."]}, "run_times": {"this_property": ["Our DFT code, r²SCAN single point with Bader charges, 2 runs (12 atoms, 224 k-points, spin-polarised): 5.3 to 6.5 min each on 16 vCPUs (Intel Xeon)."]}}